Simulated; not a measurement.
{"formula": "Ba4Ti11O26", "space_group": "P1", "property": "elastic stiffness", "method": {"name": "r²SCAN, from the stresses under strains of about 1% with the atoms relaxed, at 0 K", "program": "dft", "known_error": "In our tests of r²SCAN on semiconductors and insulators without moments, the bulk modulus was typically 6% from the measured one (167 crystals), and the shear modulus 4%, mostly too high (57)."}, "notes": ["The constants are the independent ones, in Voigt's notation, with x along a and y in the plane of a and b.", "The first three moduli are a polycrystal's, as Hill's means of Reuss's and Voigt's bounds, and they give the sound speeds and the Debye temperature. The hydrostatic bulk modulus is a single crystal's, in the limit of zero pressure. The minimum conductivity is Cahill's estimate of what vibrations alone would carry in the same solid fully disordered, at high temperature, and isn't the crystal's.", "An elastically stable crystal can still have unstable vibrations.", "The remaining notes are on the crystal's structure and ground state.", "In a wide-gap oxide of Ti, V, Nb, Ta, Mo or W, the gap in r²SCAN is typically 0 to 15% below the measured edge of absorption, by our tests."], "caution": "The crystal's structure or ground state is in some doubt; see the notes after the results.", "structure": {"cell": {"a": 7.769, "b": 7.886, "c": 9.938, "alpha": 91.8, "beta": 113.01, "gamma": 104.22}, "sites": [["Ba", "1a", 0, 0, 0], ["Ba", "1a", 0.1627, 0.798, 0.4339], ["Ba", "1a", 0.5135, 0.9904, 0.0004], ["Ba", "1a", 0.6832, 0.7987, 0.4357], ["Ti", "1a", 0.041, 0.5591, 0.7904], ["Ti", "1a", 0.1557, 0.2394, 0.6748], ["Ti", "1a", 0.2349, 0.6603, 0.127], ["Ti", "1a", 0.3424, 0.4285, 0.4612], ["Ti", "1a", 0.3741, 0.3995, 0.0114], ["Ti", "1a", 0.4549, 0.1422, 0.3256], ["Ti", "1a", 0.5479, 0.5709, 0.7954], ["Ti", "1a", 0.6503, 0.2376, 0.6721], ["Ti", "1a", 0.843, 0.4253, 0.4583], ["Ti", "1a", 0.8507, 0.4028, 0.0109], ["Ti", "1a", 0.9528, 0.1406, 0.3227], ["O", "1a", 0.0328, 0.0519, 0.5282], ["O", "1a", 0.0934, 0.3872, 0.4763], ["O", "1a", 0.1059, 0.4229, 0.9874], ["O", "1a", 0.1617, 0.7554, 0.9326], ["O", "1a", 0.2218, 0.1618, 0.8493], ["O", "1a", 0.2239, 0.1773, 0.3409], ["O", "1a", 0.2826, 0.4999, 0.803], ["O", "1a", 0.3049, 0.5651, 0.3143], ["O", "1a", 0.3487, 0.9048, 0.2291], ["O", "1a", 0.3955, 0.2408, 0.1456], ["O", "1a", 0.4095, 0.3001, 0.6545], ["O", "1a", 0.4582, 0.6211, 0.115], ["O", "1a", 0.4684, 0.6308, 0.6014], ["O", "1a", 0.5314, 0.0482, 0.524], ["O", "1a", 0.5847, 0.3776, 0.4704], ["O", "1a", 0.5935, 0.4145, 0.9676], ["O", "1a", 0.6493, 0.78, 0.89], ["O", "1a", 0.7216, 0.1649, 0.8478], ["O", "1a", 0.7217, 0.1772, 0.3461], ["O", "1a", 0.7829, 0.4999, 0.8015], ["O", "1a", 0.812, 0.5632, 0.3306], ["O", "1a", 0.8547, 0.9266, 0.2346], ["O", "1a", 0.8853, 0.2496, 0.1446], ["O", "1a", 0.9158, 0.3058, 0.6661], ["O", "1a", 0.973, 0.6416, 0.6161], ["O", "1a", 0.982, 0.6253, 0.115]], "relaxed_in": "r²SCAN", "starting_structure": "a calculated one from the Materials Project"}, "values": {"bulk_modulus_GPa": 119, "shear_modulus_GPa": 59.4, "young_modulus_GPa": 153, "poisson_ratio": 0.29, "elastically_stable": true, "elastic_constants_GPa": {"C11": 261, "C12": 98.5, "C13": 80.5, "C22": 153, "C23": 66.9, "C33": 203, "C44": 44.3, "C55": 70.4, "C66": 69.1, "C14": 7.7, "C15": -0.2, "C16": 0.1, "C24": 7.8, "C25": -0.3, "C26": 0.1, "C34": 9.2, "C35": 0.4, "C36": 0.2, "C45": -0.2, "C46": -0.2, "C56": 6.0}, "density_g_per_cm3": 4.61, "hydrostatic_bulk_modulus_GPa": 114, "bulk_modulus_bounds_GPa": [114, 123], "shear_modulus_bounds_GPa": [57.4, 61.5], "universal_anisotropy_index": 0.43, "bulk_over_shear_modulus": 1.99, "young_moduli_along_x_y_z_GPa": [189, 108, 166], "linear_compressibilities_along_x_y_z_per_TPa": [1.25, 4.5, 3.02], "longitudinal_sound_speed_km_per_s": 6.55, "transverse_sound_speed_km_per_s": 3.59, "mean_sound_speed_km_per_s": 4.0, "debye_temperature_K": 506, "minimum_lattice_thermal_conductivity_W_per_m_K": 1.4}, "ground_state": {"method": "r²SCAN", "program": "dft", "energy_above_hull_meV_per_atom": 35, "magnetic_order": "none"}, "notes_on_the_results": {"notes": ["The remaining notes are on the crystal's structure and ground state.", "Another structure of this formula, one from the Materials Project in space group P1 too but with its atoms arranged differently, lies 12 meV per atom below the crystal."]}, "run_times": {"this_property": ["r²SCAN relaxation in a fixed cell for the elastic constants, 13 runs (41 atoms, 45 k-points): from 65 s to 3.7 min (both of those: 6 steps) on 16 vCPUs, summing to 31 min."]}}